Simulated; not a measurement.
{"material": "A free film of monoclinic (P2₁/c) HfO2 with (-111) faces, 3 layers of cations thick, at its crystal's own lattice, with 4 × (O replaced by 2 F) on each face of the cell", "series": ["A free film of monoclinic (P2₁/c) HfO2 with (-111) faces, 3 layers of cations thick, at its crystal's own lattice, with both faces ended alike. What changes is the ending.", "A free film of monoclinic (P2₁/c) HfO2 with (-111) faces, at its crystal's own lattice, with 4 × (O replaced by 2 F) on each face of the cell. What changes is the thickness.", "A free film of a compound in the phase monoclinic (P2₁/c) with (-111) faces, 3 layers of cations thick, at its crystal's own lattice, with 4 × (O replaced by 2 F) on each face of the cell. What changes is the compound.", "A free film of HfO2 with faces that come from the fluorite cube's {111}, 3 layers of cations thick, at its crystal's own lattice, with 4 × (O replaced by 2 F) on each face of the cell. What changes is the phase and its face."], "method": "Plane-wave PAW DFT in VASP 6.6.1, with static nuclei and a 600 eV cutoff, on a neutral periodic film of Hf12O16F16 with 14 Å of vacuum and a dipole correction. It was cut from the crystal's r²SCAN+rVV10 structure (indexed on a cell of 5.087, 5.183 and 5.249 Å at 90.0°, 99.3° and 90.0°), with a face of 6.693 × 7.262 Å at 63.7°. Energies are on a 1×2 k-mesh that is shifted off Γ. Levels are on a 2×2 one with Γ, which can miss a band's edge, and so are HSE06's energies, as differences from r²SCAN+rVV10's. One-shot HSE06 is HSE06's energy and levels on r²SCAN+rVV10's orbitals, without self-consistency. There is no vibrational energy, substrate or electrode. The learned potential PET-MAD, with an electrostatic term of ours, relaxed 1456 arrangements of a face on 3 cuts of the crystal, with the inside held, and then 80 whole films. It also relaxed 19 starts made from the forms that like films take at another thickness or strain, in a smaller cell or in a like compound. This film comes from such a start. With steps from PET-MAD, r²SCAN+rVV10 relaxed 7 structures, and this is the lowest that keeps the phase. The others ended +0.13, +0.18, +0.38, +0.84, +0.84 and +0.85 eV from it. No larger cell was searched, and no other phase unless this film or a like one fell into it. Every atom was free, with no symmetry. The other functionals' values are single points on that structure and on its crystal's. By our own marks, a film keeps its phase if at most a twentieth of its middle layers' bonds break, as few are new, and as vectors they lie within 0.42 Å of the crystal's on average. A bond that moves by over 1.2 Å counts as broken.", "known_errors": ["We have no measured energy for this sort of ending.", "The crystals' ionisation energies in HSE06, one-shot or self-consistent, against 9 from photoemission on oxides and GaN: 7% off on average (our mark is 10%), and 3 are too large in size; the changes between them are 71% off (mark 50%), and 24 of 27 go the right way. This missed our marks.", "A search with twice the effort, from another seed, found a lower form, by over 0.02 J/m², in 3 of 34 films with an ending or moved ions that keep their phase. The largest gain was 0.09 J/m², or 8% of their mean surface energy.", "The records give the forms so found, but a film with no such start may have missed as much.", "In PBEsol, Quantum ESPRESSO's energies for each area differ from VASP's by 1.1% on average, in 82 of our bare films.", "On average over the 348 of our bare HfO2 films that had both, one-shot HSE06 differs from self-consistent HSE06 by 0.3% in the energy for each area, +0.05 eV (+0.6%) in the ionisation energy and +0.13 eV (+2.5%) in the gap.", "Another code, our DFT code, with its own PAW files, puts the polar, antipolar and tetragonal crystals' r²SCAN+rVV10 energies over the monoclinic's within 2.1 meV per cation of VASP's, and within 3.5%."], "thickness_at_the_crystal's_density_nm": 0.94, "r²SCAN+rVV10_phase": "Of the 50 bonds that its middle has as cut, it has broken 0, and it has made 0 new. As vectors they lie 0.20 Å from the crystal's. The coordination there is 6.8. So it keeps its phase.", "energies": {"about": "The film's energy over that of its crystal and the gases, for the area of its two faces, so it's their mean. The cell takes up 16 HF and gives off 8 H2O, as free molecules at 0 K.", "surface_energy_J_per_m2": {"r²SCAN+rVV10": -1.083, "r²SCAN": -1.193, "PBEsol": -0.938, "LDA": -1.188, "one-shot HSE06": -0.94, "HSE06": -0.945}, "the_compound's_usual_phase": "monoclinic (P2₁/c)", "the_film's_energy_over_that_phase's_crystal_and_the_gases_meV_per_cation": {"r²SCAN+rVV10": -490.8, "r²SCAN": -540.7, "PBEsol": -424.9, "LDA": -538.1, "one-shot HSE06": -426.1, "HSE06": -428.2}, "coverage": "9.18 × (O replaced by 2 F) per nm²", "energy_of_the_change_from_the_bare_film_eV": {"for": "each (O replaced by 2 F)", "r²SCAN+rVV10": -1.757, "r²SCAN": -1.671, "PBEsol": -1.44, "LDA": -1.758, "one-shot HSE06": -1.409, "HSE06": -1.409, "methods_agree_on_the_sign": "yes"}}, "r²SCAN+rVV10_stress": {"about": "The film's stress beyond its crystal's, as the mean of its two faces. It's positive where a face would shrink, and x is along the cell's first axis.", "surface_stress_N_per_m": {"xx": -0.13, "yy": -1.3, "xy": -0.58}}, "levels_eV": {"the_top's_vacuum_over_the_bottom's": {"r²SCAN+rVV10": 0.0, "r²SCAN": 0.0, "PBEsol": 0.0, "LDA": 0.0, "HSE06": 0.0}, "about_the_edges": "Against the vacuum beside each face. The film's own edges are its last filled and first empty levels, wherever in the film they lie. The crystal's edges are those of the bulk, placed by the mean potential at the middle layers' cations, so they leave out surface states and confinement.", "the_film's_own_edges": {"r²SCAN+rVV10": {"top": {"ionisation_energy": 9.91, "electron_affinity": 4.59}, "bottom": {"ionisation_energy": 9.91, "electron_affinity": 4.59}, "gap": 5.32}, "one-shot HSE06": {"top": {"ionisation_energy": 10.68, "electron_affinity": 4.07}, "bottom": {"ionisation_energy": 10.68, "electron_affinity": 4.07}, "gap": 6.61}, "HSE06": {"top": {"ionisation_energy": 10.8, "electron_affinity": 4.29}, "bottom": {"ionisation_energy": 10.81, "electron_affinity": 4.29}, "gap": 6.51}}, "the_crystal's_edges": {"r²SCAN+rVV10": {"top": {"ionisation_energy": 9.64, "electron_affinity": 5.09}, "bottom": {"ionisation_energy": 9.64, "electron_affinity": 5.09}, "gap": 4.56}, "one-shot HSE06": {"top": {"ionisation_energy": 10.38, "electron_affinity": 4.62}, "bottom": {"ionisation_energy": 10.38, "electron_affinity": 4.63}, "gap": 5.75}, "HSE06": {"top": {"ionisation_energy": 10.51, "electron_affinity": 4.86}, "bottom": {"ionisation_energy": 10.51, "electron_affinity": 4.86}, "gap": 5.65}}, "change_in_the_crystal's_ionisation_energy_from_the_bare_film_as_the_faces'_mean": {"r²SCAN+rVV10": 2.37, "one-shot HSE06": 2.38, "HSE06": 2.54, "methods_agree_on_the_sign": "yes"}}, "r²SCAN+rVV10_structure": {"about": "Coordinations are Hoppe's effective ones, with their weighted bond lengths. An anion's charge is Bader's, with its hydrogens'. A face's anions are those down to 1.2 Å under its outer layer of cations.", "space_group_within_0.05_A": "P-1", "its_cut_leaves_two_like_faces": true, "the_crystal": {"coordination": 6.8, "bond_A": 2.125, "bader_charge_e": 2.65, "anions": ["4 O on 3 cations at 2.08 Å, -1.30 e", "4 O on 4 cations at 2.19 Å, -1.35 e"]}, "layers_of_cations_from_the_top": {"coordination": [6.7, 6.8, 6.7], "bond_A": [2.099, 2.122, 2.099], "bader_charge_e": [2.72, 2.67, 2.72]}, "spacings_between_them_A": [3.299, 3.299], "their_changes_from_the_crystal's_percent": [5.2, 5.2], "each_face's_anions_and_any_foreign_ones_inside": {"top": ["2 F on 1 cation at 1.88 Å, -0.65 e", "3 F on 2 cations at 2.13 Å, -0.74 e", "2 F on 3 cations at 2.26 Å, -0.76 e", "2 O on 3 cations at 2.05 Å, -1.25 e", "2 O on 4 cations at 2.19 Å, -1.32 e"], "bottom": ["2 F on 1 cation at 1.88 Å, -0.65 e", "3 F on 2 cations at 2.13 Å, -0.74 e", "2 F on 3 cations at 2.26 Å, -0.76 e", "2 O on 3 cations at 2.05 Å, -1.25 e", "2 O on 4 cations at 2.19 Å, -1.32 e"], "inside": ["2 F on 3 cations at 2.29 Å, -0.79 e"]}, "cell_A": [[6.693, 0.0, 0.0], [3.221, 6.509, 0.0], [0.0, 0.0, 25.4]], "fractional_positions": {"F": "0.1019 0.9428 0.7243; 0.2400 0.3207 0.6922; 0.8147 0.4451 0.6796; 0.9141 0.7366 0.6762; 0.4268 0.9151 0.6664; 0.0444 0.2031 0.6146; 0.7233 0.6242 0.5992; 0.3366 0.8926 0.5758; 0.0017 0.7169 0.4242; 0.6148 0.9854 0.4009; 0.2938 0.4065 0.3854; 0.9112 0.6946 0.3336; 0.4239 0.8731 0.3238; 0.5236 0.1643 0.3204; 0.0981 0.2889 0.3078; 0.2356 0.6673 0.2757", "O": "0.7608 0.1017 0.6514; 0.3181 0.6004 0.6423; 0.4063 0.2588 0.5960; 0.9643 0.7994 0.5871; 0.6970 0.3330 0.5484; 0.0686 0.4447 0.5351; 0.6156 0.9687 0.5273; 0.3050 0.6167 0.5044; 0.0332 0.9929 0.4956; 0.7226 0.6410 0.4727; 0.2695 0.1650 0.4649; 0.6411 0.2767 0.4516; 0.3737 0.8103 0.4129; 0.9318 0.3509 0.4040; 0.0199 0.0093 0.3577; 0.5772 0.5081 0.3486", "Hf": "0.1118 0.9102 0.6511; 0.0901 0.4721 0.6316; 0.6280 0.3906 0.6254; 0.6245 0.9484 0.6113; 0.4221 0.3070 0.5127; 0.9535 0.7532 0.5081; 0.3847 0.8565 0.4919; 0.9160 0.3027 0.4873; 0.7135 0.6613 0.3887; 0.7100 0.2191 0.3746; 0.2480 0.1376 0.3684; 0.2262 0.6995 0.3489"}}, "run_times": ["a crystal's r²SCAN+rVV10 relaxation in VASP, with steps from PET-MAD, 3 runs (12 to 24 atoms): 415 to 482 s each on 16 vCPUs (AMD EPYC).", "a search of the faces with the learned potential PET-MAD, 7 runs (36 to 44 atoms): 132 to 459 s each on 16 vCPUs (AMD EPYC, Intel Xeon).", "a film's r²SCAN+rVV10 relaxation in VASP, with steps from PET-MAD, 8 runs (36 to 44 atoms): 375 to 1,121 s each on 16 vCPUs (AMD EPYC).", "relaxations with the learned potential PET-MAD, 6 runs (36 to 44 atoms): 22 to 42 s each on 8 vCPUs (AMD EPYC, Intel Xeon).", "a film's single points in VASP, in r²SCAN+rVV10, r²SCAN, PBEsol and the LDA, with Bader's charges by critic2, 2 runs (36 to 44 atoms): 597 to 657 s each on 16 vCPUs (AMD EPYC).", "a film's one-shot HSE06 single point in VASP, after one in r²SCAN+rVV10, 2 runs (36 to 44 atoms): 581 to 1,017 s each on 16 vCPUs (AMD EPYC).", "a film's HSE06 single point in VASP, after one in r²SCAN+rVV10, 2 runs (36 to 44 atoms): 3,110 to 3,373 s each on 32 vCPUs (AMD EPYC).", "a crystal's single points in VASP, in r²SCAN+rVV10, r²SCAN, PBEsol and the LDA, with Bader's charges by critic2 (12 atoms): 213 s on 8 vCPUs (AMD EPYC).", "a crystal's one-shot HSE06 single point in VASP, after one in r²SCAN+rVV10, 2 runs (12 atoms): 135 to 283 s each on 8 vCPUs (AMD EPYC).", "a crystal's HSE06 single point in VASP, after one in r²SCAN+rVV10, 2 runs (12 atoms): 583 to 653 s each on 32 vCPUs (AMD EPYC, Intel Xeon).", "a crystal's single points in VASP, in r²SCAN+rVV10, r²SCAN, PBEsol and the LDA, with Bader's charges by critic2 (12 atoms): 176 s on 16 vCPUs (AMD EPYC).", "a crystal's r²SCAN+rVV10 relaxation in VASP, with steps from PET-MAD, 6 runs (12 atoms): 264 to 519 s each on 8 vCPUs (AMD EPYC).", "a molecule's r²SCAN+rVV10 relaxation in VASP, and its single points in the other functionals, 2 runs (2 to 3 atoms): 457 to 496 s each on 16 vCPUs (AMD EPYC)."]}